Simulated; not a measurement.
{"series": "A radical breaks one of a surface atom's bonds (the surface: Ge(100)-(2×1), with one F on each dimer atom; the site: 1; the bond: to *Ge (a back bond); the atom's end groups: F₂; the atom's bonds to the solid: 2; the atom that the radical attacks: the reacting one; the earlier steps: 1 × F₂)", "what_changes": "the etchant", "about": "These values are gathered from the members' own records, and the series may have further members that aren't given here. A pair of members is compared in the methods that have both. The methods disagree on it if two put it in opposite orders, each by more than any stated margin, and it's otherwise too close to tell if one is within that margin. Signs are counted likewise. A percentage is null where the mean size is within the margin. Agreement between methods doesn't show that they're right.", "quantities": [{"quantity": "the largest rise on the whole way from the reactants to the products, any desorption included, in eV"}, {"quantity": "the reaction energy, in eV", "methods_and_checks": [{"for": ["Br", "Cl"], "about": "Plane-wave PAW DFT on slabs in the DFT code, with no zero-point terms. A learned potential proposed the structures, r²SCAN+rVV10 converged them, and any other method is a single point on those. For five abstractions of H from silanes and germane by H or Br atoms in the gas, whose measured activation energies are 0.03 to 0.22 eV, r²SCAN+rVV10 and HSE06-D3(BJ) gave no barrier, and CCSD(T) on r²SCAN+rVV10's paths was 67% too low, so all missed our mark. The highest step of one atom's removal didn't predict the measured activation energies of eight whole etches of Si and SiO₂, and missed our mark. Three of those, all by halogens or their atoms, had a stage for which no path to a stable product was found, and the other five were off by 0.8 eV on average (about 80%). RPBE has no dispersion term, so can put a state that dispersion binds, as it does a large adsorbed molecule, far too high. The methods' agreement is therefore also counted without it."}, {"for": ["F"], "about": "Plane-wave PAW DFT on slabs in the DFT code, with no zero-point terms. A learned potential proposed the structures, r²SCAN+rVV10 converged them, and any other method is a single point on those. For five abstractions of H from silanes and germane by H or Br atoms in the gas, whose measured activation energies are 0.03 to 0.22 eV, r²SCAN+rVV10 and HSE06-D3(BJ) gave no barrier, and CCSD(T) on r²SCAN+rVV10's paths was 67% too low, so all missed our mark. The highest step of one atom's removal didn't predict the measured activation energies of eight whole etches of Si and SiO₂, and missed our mark. Three of those, all by halogens or their atoms, had a stage for which no path to a stable product was found, and the other five were off by 0.8 eV on average (about 80%). RPBE has no dispersion term, so can put a state that dispersion binds, as it does a large adsorbed molecule, far too high. The methods' agreement is therefore also counted without it. A value “on a cluster” is a hybrid's on the slab, corrected to the named method on a cluster that is cut from it, and so isn't independent of that hybrid's."}], "agreement": {"margin": 0.03, "all methods but RPBE and ωB97M-V on a cluster": {"on_each_pair's_order": {"agree": 3, "disagree": 0}}, "all methods": {"on_each_pair's_order": {"agree": 3, "disagree": 0}}, "HSE06-D3(BJ) against r²SCAN+rVV10": {"on_each_pair's_order": {"agree": 3, "disagree": 0}, "mean_difference": 0.26, "mean_absolute_difference_as_percent_of_the_mean_size": 12.1}, "rev-vdW-DF2 against r²SCAN+rVV10": {"on_each_pair's_order": {"agree": 3, "disagree": 0}, "mean_difference": -0.2, "mean_absolute_difference_as_percent_of_the_mean_size": 9.3}, "RPBE against r²SCAN+rVV10": {"on_each_pair's_order": {"agree": 3, "disagree": 0}, "mean_difference": 0.247, "mean_absolute_difference_as_percent_of_the_mean_size": 11.5}}}]}